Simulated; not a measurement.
{"formula": "La4Ni3FeO12", "space_group": "P-1", "property": "relaxed structure and formation energy", "method": {"name": "r²SCAN+U (U = 2.4 eV on Ni and 2.5 eV on Fe)", "program": "dft", "known_error": "On oxides and halides with a U in our tests, it missed measured formation enthalpies by 0.03 eV per atom and volumes by 1% on average. Its competing phases and elements may have used any of our builds. Put on one zero, their energies agreed within 0.13 meV per atom in nine of ten, but about one magnetic run in fifty ended in another state."}, "notes": ["A learned potential took the relaxation's first steps, and DFT finished it. No distortion of lower symmetry was looked for, except any that an order of spins or orbitals brings, so the crystal may be unstable against one.", "The hull is built from a list of measured and predicted phases of these elements, in the same method. Most of those were relaxed by a learned potential and then loosely by DFT, which in a few left the potential's cell as it was.", "The energies of the metals with a U, and of O₂, F₂ and Cl₂, each have a shift that is fitted to measured formation enthalpies.", "The states at the Fermi level are averaged over about 0.1 eV.", "A label such as La1 counts that element's sites, in the structure's order.", "The formation energy is relative to double hcp La, Ni's fitted energy, Fe's fitted energy and O₂'s fitted energy.", "r²SCAN+U can choose the wrong magnetic order, or give one to a crystal that really has none."], "caution": "Some of these results are doubtful; see the notes after them.", "structure": {"cell": {"a": 5.432, "b": 5.429, "c": 9.495, "alpha": 90.89, "beta": 106.21, "gamma": 118.99}, "sites": [["La", "2i", 0.245, 0.1208, 0.3689], ["La", "2i", 0.2538, 0.6271, 0.8807], ["Ni", "1a", 0, 0, 0], ["Ni", "2i", 0.4982, 0.748, 0.2506], ["Fe", "1g", 0, 0.5, 0.5], ["O", "2i", 0.1888, 0.5967, 0.3473], ["O", "2i", 0.1983, 0.1059, 0.8488], ["O", "2i", 0.2423, 0.3991, 0.0988], ["O", "2i", 0.245, 0.9016, 0.5953], ["O", "2i", 0.3081, 0.934, 0.1251], ["O", "2i", 0.3066, 0.4337, 0.6223]], "relaxed_in": "r²SCAN+U (U = 2.4 eV on Ni and 2.5 eV on Fe)", "before_relaxation": {"source": "a calculated one from the Materials Project", "space_group": "P-1", "cell": {"a": 5.468, "b": 5.469, "c": 9.6, "alpha": 91.29, "beta": 105.88, "gamma": 118.66}, "sites": [["La", "2i", 0.2485, 0.1221, 0.3713], ["La", "2i", 0.2524, 0.6266, 0.8783], ["Ni", "1a", 0, 0, 0], ["Ni", "2i", 0.4982, 0.7473, 0.25], ["Fe", "1g", 0, 0.5, 0.5], ["O", "2i", 0.1812, 0.5899, 0.3416], ["O", "2i", 0.1875, 0.0943, 0.8444], ["O", "2i", 0.2487, 0.4031, 0.0923], ["O", "2i", 0.2498, 0.9086, 0.5916], ["O", "2i", 0.3128, 0.9383, 0.1245], ["O", "2i", 0.3155, 0.4418, 0.6245]]}}, "values": {"formation_energy_eV_per_atom": -2.569, "energy_above_hull_meV_per_atom": 2, "band_gap_eV": 0.0, "states_at_fermi_level_per_eV_per_atom": 0.13, "unenhanced_sommerfeld_coefficient_mJ_per_K2_per_mol_of_atoms": 0.3, "density_g_per_cm3": 7.03, "volume_Å3_per_atom": 11.57, "magnetic_order": "ferromagnetic", "kind_of_order_is_decided_in_this_method": true, "net_moment_μB_per_formula_unit": 8.0, "dimensions_of_bonding": 3, "is_polar": false, "nearest_neighbours_Å": {"Fe–O": 1.94, "Ni–O": 1.95, "La–O": 2.42}, "neighbours": {"La1 and La2": "12 O at 2.42 to 3.12 Å [distorted LaO₁₂ cuboctahedron]", "Ni1 and Ni2": "6 O at 1.95 to 1.98 Å [NiO₆ octahedron]", "Fe": "6 O (4 at 1.94 and 2 at 1.95 Å) [FeO₆ octahedron]", "O1 and O4": "1 Fe at 1.94 to 1.95 Å, 1 Ni at 1.97 to 1.98 Å (Fe–O–Ni 161 to 162°) and 3 La at 2.47 to 2.76 Å", "O2 and O3": "2 Ni at 1.95 to 1.97 Å (163° apart) and 4 La at 2.42 to 3.00 Å", "O5": "2 Ni at 1.96 and 1.97 Å (161° apart) and 3 La (1 at 2.43, 1 at 2.69 and 1 at 2.70 Å)", "O6": "1 Fe at 1.94 Å, 1 Ni at 1.97 Å (Fe–O–Ni 161°) and 3 La (1 at 2.44, 1 at 2.77 and 1 at 2.79 Å)"}, "shortest_distances_of_other_pairs_Å": {"La–Ni": 3.28, "La–Fe": 3.33, "La–La": 3.81, "Ni–Fe": 3.86, "Ni–Ni": 3.86}, "lowest_mixture_of_other_formulas": [{"formula": "LaNiO3", "space_group": "R-3c", "share_of_atoms": 0.75, "formation_energy_eV_per_atom": -2.478, "structure_is_from": "the Materials Project"}, {"formula": "LaFeO3", "space_group": "Pnma", "share_of_atoms": 0.25, "formation_energy_eV_per_atom": -2.848, "structure_is_from": "the Materials Project"}], "energy_above_that_mixture_meV_per_atom": 2}, "notes_on_the_results": {"notes": ["Through its 12 O, La1 shares faces with 6 La, 5 Ni and 3 Fe, and corners with 12 La. Through its 12 O, La2 shares faces with 6 La, 7 Ni and 1 Fe, and corners with 12 La. Through its 6 O, Ni1 shares faces with 8 La, and corners with 6 Ni (Ni–O–Ni 161 to 163°). Through its 6 O, Ni2 shares faces with 8 La, and corners with 3 Ni (Ni–O–Ni 161 to 163°) and 3 Fe. Through its 6 O, Fe shares faces with 8 La, and corners with 6 Ni.", "Occupations of the d shells' natural orbitals, out of 1 for each spin, with U = 2.5 eV on Fe and 2.4 eV on Ni: Ni1, majority 1.00 × 3, 0.86, 0.85 and minority 0.99 × 3, 0.24, 0.23; Ni2, majority 1.00 × 3, 0.89 × 2 and minority 0.99 × 3, 0.21 × 2; Fe, majority 1.00 × 3, 0.92, 0.91 and minority 0.29 × 2, 0.14, 0.13 × 2.", "The electrons with a U may settle in several states, and this is the lowest that a search found in this cell.", "The crystal comes out as a metal with its U, which suits insulators: a U favours moments, and an order of charges or orbitals that would open a gap can be missed."]}, "run_times": {"relaxation_and_ground_state": ["The learned potential PET-OMat, first guess at the structure, which DFT may not use (20 atoms): 8 s on 4 vCPUs (Intel Xeon).", "r²SCAN+U single point, 26 runs: from 10 s (20 atoms, 40 k-points, spin-polarised) to 90 s (20 atoms, 450 k-points, spin-polarised) on 16 vCPUs (AMD EPYC), summing to 13 min.", "r²SCAN+U single point, 6 runs (20 atoms, 24 k-points, spin-polarised, light settings): 19 to 43 s each on 4 vCPUs (AMD EPYC), summing to 3.0 min.", "r²SCAN+U search for the lowest filling of the orbitals, 2 runs (20 atoms, 12 k-points, spin-polarised, light settings): 22 to 73 s each on 4 vCPUs (AMD EPYC).", "r²SCAN+U relaxation, 2 runs (20 atoms, 196 k-points, spin-polarised): 61 s (5 steps) and 2.2 min (12 steps) on 16 vCPUs (AMD EPYC).", "r²SCAN+U single point, 4 runs (spin-polarised, light settings): from 3.6 min (20 atoms, 96 k-points) to 6.7 min (40 atoms, 48 k-points) on 16 vCPUs (AMD EPYC), summing to 23 min.", "r²SCAN+U single point with band energies, 3 runs (20 atoms, 450 k-points, spin-polarised): from 70 s (bands at 44 k-points) to 1.8 min (bands at 436 k-points) on 16 vCPUs (AMD EPYC), summing to 4.2 min.", "Together these used 12 vCPU-hours."]}}